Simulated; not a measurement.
{"formula": "SbO(PO4)", "space_group": "C2/c", "property": "relaxed structure and formation energy", "method": {"name": "r²SCAN", "program": "dft", "known_error": "On oxides and halides in our tests, it missed measured formation enthalpies by 0.07 eV per atom and volumes by 1% on average. Its competing phases and elements may have used any of our builds. Put on one zero, their energies agreed within 0.13 meV per atom in nine of ten, but about one magnetic run in fifty ended in another state."}, "notes": ["A learned potential took the relaxation's first steps, and DFT finished it. No distortion of lower symmetry was looked for, except any that an order of spins or orbitals brings, so the crystal may be unstable against one.", "The values with spin–orbit coupling rest on a further run, with no atom moved. All the others leave it out.", "The hull is built from a list of measured and predicted phases of these elements, in the same method. Most of those were relaxed by a learned potential and then loosely by DFT, which in a few left the potential's cell as it was.", "A label such as O1 counts that element's sites, in the structure's order.", "The formation energy is relative to rhombohedral Sb, black P (measured enthalpies usually start from red P or else from white P, which lies higher) and O₂ molecules.", "The gap in r²SCAN is typically 20 to 30% too narrow, by our tests."], "values": {"formation_energy_eV_per_atom": -1.939, "energy_above_hull_meV_per_atom": 0, "cohesive_energy_eV_per_atom": 4.82, "band_gap_eV": 3.7, "gap_is_direct": true, "least_direct_gap_eV": 3.7, "density_g_per_cm3": 4.43, "volume_Å3_per_atom": 12.46, "magnetic_order": "none", "formation_energy_with_spin_orbit_eV_per_atom": -1.933, "band_gap_with_spin_orbit_eV": 3.7, "least_direct_gap_with_spin_orbit_eV": 3.7, "dimensions_of_bonding": 3, "is_polar": false, "nearest_neighbours_Å": {"P–O": 1.53, "Sb–O": 1.91}, "neighbours": {"Sb": "6 O (2 at 1.91, 2 at 1.99 and 2 at 2.00 Å) [SbO₆ octahedron, angles 87 to 93°]", "P": "4 O (2 at 1.53 and 2 at 1.54 Å)", "O1": "2 Sb at 1.91 Å (135° apart)", "O2": "1 P at 1.54 Å and 1 Sb at 1.99 Å (P–O–Sb 131°)", "O3": "1 P at 1.53 Å and 1 Sb at 2.00 Å (P–O–Sb 143°)"}, "shortest_distances_of_other_pairs_Å": {"Sb–Sb": 3.53}, "lowest_mixture_of_other_formulas": [{"formula": "Sb2(PO4)3", "space_group": "P2_1/c", "share_of_atoms": 0.809, "formation_energy_eV_per_atom": -1.973, "structure_is_from": "the Materials Project"}, {"formula": "Sb2O5", "space_group": "C2/c", "share_of_atoms": 0.167, "formation_energy_eV_per_atom": -1.415}, {"formula": "O2", "space_group": "C2/m", "share_of_atoms": 0.024, "formation_energy_eV_per_atom": -0.028, "structure_is_from": "the Materials Project"}], "energy_above_that_mixture_meV_per_atom": -105}, "measured": ["Measured at an unlisted temperature: a = 6.791 Å, b = 8.033 Å, c = 7.046 Å and β = 115.90° (Piffard et al., Journal of Solid State Chemistry 63, 81, 1986; COD 1530584). The relaxed volume is 0.9% larger. In the measured cell, the relaxed fractional coordinates put every atom within 0.03 Å of its measured place.", "Measured: volume 12.35 Å³/atom (diffraction)."], "structure": {"cell": {"a": 6.794, "b": 8.089, "c": 7.06, "beta": 115.98}, "sites": [["Sb", "4a", 0, 0, 0], ["P", "4e", 0, 0.3323, 0.25], ["O", "4e", 0, 0.9097, 0.25], ["O", "8f", 0.0903, 0.2234, 0.1271], ["O", "8f", 0.1837, 0.4425, 0.4033]], "relaxed_in": "r²SCAN", "before_relaxation": {"source": "a measured one from the Crystallography Open Database", "space_group": "C2/c", "cell": {"a": 6.791, "b": 8.033, "c": 7.046, "beta": 115.9}, "sites": [["Sb", "4a", 0, 0, 0], ["P", "4e", 0, 0.3348, 0.25], ["O", "4e", 0, 0.9105, 0.25], ["O", "8f", 0.0884, 0.2249, 0.1254], ["O", "8f", 0.1848, 0.444, 0.4012]]}}, "notes_on_the_results": {"notes": ["Through its 6 O, Sb shares corners with 2 Sb (Sb–O–Sb 135°) and 4 P. Through its 4 O, P shares corners with 4 Sb.", "Learned potentials relaxed some other structures of this formula and put them higher, and DFT didn't calculate them, so one may still be lower. The nearest are in space groups P2_12_12_1 and Fddd, and are estimated to lie about 20 and 45 meV per atom higher.", "The relaxed crystal is itself among the listed phases, one from the Materials Project, and the Materials Project or the COD lists a sample in its space group.", "No moments survive from a start with parallel spins.", "The band gap is direct, at Γ."]}, "run_times": {"relaxation_and_ground_state": ["r²SCAN single point, 2 runs (14 atoms): 6 s (36 k-points) and 14 s (63 k-points, spin-polarised) on 4 vCPUs (AMD EPYC).", "r²SCAN single point (14 atoms, 245 k-points): 7 s on 16 vCPUs (AMD EPYC).", "r²SCAN relaxation (14 atoms, 63 k-points, 6 steps): 7 s on 16 vCPUs (AMD EPYC).", "r²SCAN single point with band energies (14 atoms, 63 k-points, bands at 89 k-points): 8 s on 16 vCPUs (AMD EPYC).", "r²SCAN single point with band energies (14 atoms, 63 k-points, bands at 20 k-points): 9 s on 4 vCPUs (AMD EPYC).", "r²SCAN+SOC single point with band energies (14 atoms, 36 k-points, bands at 10 k-points): 7 s on 16 vCPUs (AMD EPYC).", "Together these used 9.7 vCPU-minutes."]}}